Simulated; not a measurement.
{"formula": "SbOCl", "space_group": "P2_1/c", "property": "elastic stiffness", "method": {"name": "r²SCAN, from the stresses under strains of about 1% with the atoms relaxed, at 0 K", "program": "dft", "known_error": "In our tests of r²SCAN on semiconductors and insulators without moments, the bulk modulus was typically 6% from the measured one (167 crystals), and the shear modulus 4%, mostly too high (57)."}, "notes": ["The constants are the independent ones, in Voigt's notation, with x along a and y in the plane of a and b.", "The first three moduli are a polycrystal's, as Hill's means of Reuss's and Voigt's bounds, and they give the sound speeds and the Debye temperature. The hydrostatic bulk modulus is a single crystal's, in the limit of zero pressure. The minimum conductivity is Cahill's estimate of what vibrations alone would carry in the same solid fully disordered, at high temperature, and isn't the crystal's.", "An elastically stable crystal can still have unstable vibrations.", "The values leave out spin–orbit coupling.", "The remaining notes are on the crystal's structure and ground state.", "The gap in r²SCAN is typically 20 to 30% too narrow, by our tests.", "With spin–orbit coupling a gap in r²SCAN is usually too narrow, so it needn't be nearer the real one than the gap without."], "caution": "The crystal's structure or ground state is in some doubt; see the notes after the results.", "structure": {"cell": {"a": 8.012, "b": 11.021, "c": 9.644, "beta": 103.63}, "sites": [["Sb", "4e", 0.0287, 0.1677, 0.2344], ["Sb", "4e", 0.2169, 0.5259, 0.0765], ["Sb", "4e", 0.4085, 0.7427, 0.4081], ["O", "4e", 0.0301, 0.067, 0.4077], ["O", "4e", 0.2159, 0.6607, 0.9441], ["O", "4e", 0.2229, 0.6593, 0.2588], ["Cl", "4e", 0.097, 0.1465, 0.867], ["Cl", "4e", 0.3806, 0.598, 0.5883], ["Cl", "4e", 0.395, 0.1089, 0.3496]], "relaxed_in": "r²SCAN", "starting_structure": "a calculated one from the Materials Project"}, "values": {"bulk_modulus_GPa": 16.4, "shear_modulus_GPa": 11.1, "young_modulus_GPa": 27.1, "poisson_ratio": 0.22, "elastically_stable": true, "elastic_constants_GPa": {"C11": 43.4, "C12": 7.9, "C13": 7.0, "C22": 19.7, "C23": 13.9, "C33": 32.8, "C44": 19.3, "C55": 8.7, "C66": 12.1, "C15": 3.4, "C25": -2.0, "C35": -3.6, "C46": 1.5}, "density_g_per_cm3": 4.17, "hydrostatic_bulk_modulus_GPa": 15.7, "bulk_modulus_bounds_GPa": [15.7, 17.1], "shear_modulus_bounds_GPa": [9.6, 12.5], "universal_anisotropy_index": 1.6, "bulk_over_shear_modulus": 1.48, "young_moduli_along_x_y_z_GPa": [37.9, 13.1, 22.3], "linear_compressibilities_along_x_y_z_per_TPa": [13.5, 37.2, 12.8], "longitudinal_sound_speed_km_per_s": 2.73, "transverse_sound_speed_km_per_s": 1.63, "mean_sound_speed_km_per_s": 1.8, "debye_temperature_K": 189, "minimum_lattice_thermal_conductivity_W_per_m_K": 0.41}, "measured": ["Measured: density 4.31 g/cm³ (directly measured density).", "Measured: density 4.36 g/cm³ (single crystal, X-ray density from cell, X-ray diffraction)."], "ground_state": {"method": "r²SCAN", "program": "dft", "energy_above_hull_meV_per_atom": 0, "magnetic_order": "none"}, "notes_on_the_results": {"notes": ["The remaining notes are on the crystal's structure and ground state.", "The ground state's band edges weren't searched for again with spin–orbit coupling, so its gap with that may be too wide."]}, "run_times": {"this_property": ["r²SCAN relaxation in a fixed cell for the elastic constants, 9 runs (36 atoms, 24 k-points): from 31 s (1 step) to 2.0 min (7 steps) on 16 vCPUs (Intel Xeon), summing to 13 min."]}}